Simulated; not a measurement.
{"formula": "Na2MnF4", "space_group": "Pbam", "property": "magnetic ordering temperature, exchange couplings and magnons", "method": {"name": "r²SCAN+U (U = 1.7 eV on Mn) fit to collinear orders' energies, with a classical Monte Carlo", "program": "The DFT code and UppASD 6.0.2", "known_error": "On oxides and fluorides with a U it was mostly too low, and came within a quarter of the measured ordering temperature for 7 of 9 in our first test but only 1 of 11 in a second, where it gave 0.1 to 2 times the measured one, and it was far too high for a ferromagnetic iodide."}, "notes": ["These values belong to the calculated collinear order, which may well not be the real one, and another order would have others.", "The couplings are from the energies of collinear orders, with the relaxed crystal held. 13 runs were made, in cells of up to 28 atoms. The k-meshes have 24 to 60 points.", "The magnons are from linear spin-wave theory without anisotropy.", "The Curie–Weiss temperature is much rougher than an ordering temperature, and can have the wrong sign where couplings compete.", "A coupling's neighbours are the number of such pairs that an atom of its first site has, on average.", "With the same couplings, quantum spins S would have mean-field and Curie–Weiss temperatures (S + 1)/S times as large as these classical ones.", "With a U the couplings and magnons may still be too strong. Classical spins order too low, which can hide that in the temperature.", "The remaining notes are on the crystal's structure and ground state.", "In our tests on five chlorides and bromides, the gap in r²SCAN with a U was up to 1.5 eV too narrow. We have tested no fluoride, whose gap may be several eV too narrow.", "r²SCAN+U can choose the wrong magnetic order, or give one to a crystal that really has none."], "caution": "Some of these results are doubtful; see the notes after them.", "structure": {"cell": {"a": 5.616, "b": 9.65, "c": 3.26}, "sites": [["Na", "4g", 0.0675, 0.3185, 0], ["Mn", "2b", 0, 0, 0.5], ["F", "4g", 0.2381, 0.0433, 0], ["F", "4h", 0.142, 0.801, 0.5]], "relaxed_in": "r²SCAN+U (U = 1.7 eV on Mn)", "starting_structure": "a calculated one, made by putting other elements into a structure from the Materials Project or the Crystallography Open Database and relaxing it with the learned potential PET-OMat"}, "values": {"neel_temperature_K": 3.2, "mean_field_temperature_K": 11, "curie_weiss_temperature_K": 9.8, "model_keeps_the_order": true, "magnon_bandwidth_meV": 2.2, "fastest_magnon_speed_km_per_s": 0.12, "slowest_magnon_speed_km_per_s": 0.02, "mean_spins_with_what_they_induce_μB": {"Mn": 5.0}, "chief_couplings": [{"pair": "Mn–Mn", "distance_Å": 3.26, "neighbours": 2, "spins": "parallel", "J_meV": 1.33}, {"pair": "Mn–Mn", "distance_Å": 5.58, "neighbours": 4, "spins": "opposed", "J_meV": 0.01}, {"pair": "Mn–Mn", "distance_Å": 5.62, "neighbours": 2, "spins": "parallel", "J_meV": -0.03}, {"pair": "Mn–Mn", "distance_Å": 6.46, "neighbours": 8, "spins": "opposed", "J_meV": -0.02}, {"pair": "Mn–Mn", "distance_Å": 6.49, "neighbours": 4, "spins": "parallel", "J_meV": 0.02}]}, "ground_state": {"method": "r²SCAN+U", "program": "dft", "energy_above_hull_meV_per_atom": 0, "magnetic_order": "antiferromagnetic", "kind_of_order_is_decided_in_this_method": false}, "notes_on_the_results": {"notes": ["They are fitted to E = −Σ J e·e over pairs of unit vectors, so a positive J favours parallel spins. There are 5 couplings, out to 6.5 Å, which take in those of longer bonds. The model lacks a coupling between spins two steps apart along a row of neighbours, at 6.5 Å, which no order in a merely doubled cell can show. The fit misses the energies by 0.00 meV per spin, where those energies span 2.9 meV per spin.", "All of one atom's couplings add up to: Mn +2.78 meV. In such a sum each counts as positive where it favours this order. In the model, parallel spins lie 0.13 meV per spin above this order, with the structure held.", "In the model this order is stable against every small turn, so no spiral, canting or other order lies lower. But the coupling that the model lacks, two steps along a row, can turn such an order into a spiral, and usually lowers the ordering temperature. So a spiral isn't ruled out for the crystal.", "The remaining notes are on the crystal's structure and ground state.", "The magnetic order is undecided, since the lowest states are too close to rank with confidence.", "The gap depends on the order: in r²SCAN+U and on the same k-points, another state, with a net moment of 5.0 μB per formula unit, has a gap that is 0.27 eV narrower."]}, "run_times": {"this_property": ["r²SCAN+U single point, 13 runs (spin-polarised): from 16 s (14 atoms, 60 k-points) to 34 s (28 atoms, 24 k-points) on 4 vCPUs (Intel Xeon), summing to 6.1 min.", "UppASD, classical Heisenberg Monte Carlo temperature scan with the model's ground state and spin waves (2 spins and 20 couplings per cell, supercells of some thousands of spins): 17 s on 16 vCPUs (Intel Xeon).", "Together these used 29 vCPU-minutes."]}}